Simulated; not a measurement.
{"formula": "Ir2GeAs", "space_group": "Pmc2_1", "property": "relaxed structure and formation energy", "method": {"name": "r²SCAN", "program": "our DFT code", "known_error": "On compounds other than oxides and halides in our tests, it missed measured formation enthalpies by 0.06 eV per atom and volumes by 1.6% on average. Its competing phases and elements may have used any of our builds. Put on one zero, their energies agreed within 0.13 meV per atom in nine of ten, but about one magnetic run in fifty ended in another state."}, "notes": ["A learned potential took the relaxation's first steps, and DFT finished it. No distortion of lower symmetry was looked for, except any that an order of spins or orbitals brings, so the crystal may be unstable against one.", "The values with spin–orbit coupling rest on a further run, with no atom moved. All the others leave it out. In our tests on six compounds, our DFT code and VASP differed by 0.01 eV per atom on average in the coupling's effect on the formation energy.", "The hull is built from a list of measured and predicted phases of these elements, in the same method. Most of those were relaxed by a learned potential and then loosely by DFT, which in a few left the potential's cell as it was.", "In our tests the cohesive energies of 22 transition metals missed by 0.4 eV per atom on average, and a compound carries its elements' errors in proportion.", "The states at the Fermi level are averaged over about 0.1 eV.", "A label such as Ir1 counts that element's sites, in the structure's order.", "The formation energy is relative to fcc Ir, diamond Ge and black As (not its usual form).", "Our list of phases has no other structure of this formula, so none was compared."], "values": {"formation_energy_eV_per_atom": -0.33, "energy_above_hull_meV_per_atom": 45, "cohesive_energy_eV_per_atom": 5.58, "band_gap_eV": 0.0, "states_at_fermi_level_per_eV_per_atom": 0.16, "unenhanced_sommerfeld_coefficient_mJ_per_K2_per_mol_of_atoms": 0.38, "density_g_per_cm3": 14.02, "volume_Å3_per_atom": 15.75, "magnetic_order": "none", "formation_energy_with_spin_orbit_eV_per_atom": -0.301, "band_gap_with_spin_orbit_eV": 0.0, "states_at_fermi_level_with_spin_orbit_per_eV_per_atom": 0.17, "dimensions_of_bonding": 3, "is_polar": true, "nearest_neighbours_Å": {"Ir–As": 2.43, "Ir–Ge": 2.45}, "neighbours": {"Ir1": "4 As (2 at 2.45 and 2 at 2.71 Å), 2 Ge at 2.45 and 2.63 Å and 4 Ir (2 at 2.83 and 2 at 3.10 Å)", "Ir2": "2 As at 2.43 and 2.57 Å, 4 Ge (2 at 2.48 and 2 at 2.62 Å) and 4 Ir (2 at 2.85 and 2 at 3.10 Å)", "Ge": "6 Ir at 2.45 to 2.63 Å and 2 As at 2.99 Å", "As": "6 Ir at 2.43 to 2.71 Å and 2 Ge at 2.99 Å"}, "shortest_distances_of_other_pairs_Å": {"Ge–Ge": 3.4}, "lowest_mixture_of_other_formulas": [{"formula": "IrGe", "space_group": "Pnma", "share_of_atoms": 0.5, "formation_energy_eV_per_atom": -0.335, "structure_is_from": "the Materials Project"}, {"formula": "IrAs2", "space_group": "P2_1/c", "share_of_atoms": 0.375, "formation_energy_eV_per_atom": -0.555, "structure_is_from": "the Materials Project"}, {"formula": "Ir", "share_of_atoms": 0.125}], "energy_above_that_mixture_meV_per_atom": 45}, "structure": {"cell": {"a": 3.683, "b": 6.147, "c": 5.565}, "sites": [["Ir", "2a", 0, 0.0432, 0], ["Ir", "2b", 0.5, 0.4492, 0.02], ["Ge", "2a", 0, 0.3412, 0.708], ["As", "2b", 0.5, 0.1692, 0.3294]], "relaxed_in": "r²SCAN", "before_relaxation": {"source": "a calculated one from the Open Quantum Materials Database", "space_group": "Pmc2_1", "cell": {"a": 3.718, "b": 6.192, "c": 5.595}, "sites": [["Ir", "2a", 0, 0.0464, 0], ["Ir", "2b", 0.5, 0.4497, 0.0118], ["Ge", "2a", 0, 0.3415, 0.7018], ["As", "2b", 0.5, 0.1671, 0.3226]]}}, "notes_on_the_results": {"notes": ["Through its 4 As, Ir1 shares edges with 4 Ir, and corners with 12 Ir (Ir–As–Ir 74 to 131°). Through its 2 As, Ir2 shares corners with 10 Ir (Ir–As–Ir 69 to 131°). That count leaves out Ge.", "No lower state came from starting with parallel spins."]}, "run_times": {"relaxation_and_ground_state": ["The learned potential PET-MAD, first guess at the structure, which DFT may not use (8 atoms): 18 s on 4 vCPUs (AMD EPYC).", "Our DFT code, r²SCAN single point, 5 runs (8 atoms): from 11 s (240 k-points, light settings) to 26 s (672 k-points) on 4 vCPUs (AMD EPYC), summing to 86 s.", "Our DFT code, r²SCAN relaxation (8 atoms, 320 k-points, 6 steps): 12 s on 16 vCPUs (AMD EPYC).", "Our DFT code, r²SCAN single point with band energies (8 atoms, 400 k-points, bands at 305 k-points): 12 s on 16 vCPUs (AMD EPYC).", "Our DFT code, r²SCAN single point with density of states (8 atoms, 192 k-points, 1,536-point k-mesh for the density of states): 17 s on 16 vCPUs (Intel Xeon).", "Our DFT code, r²SCAN+SOC single point with density of states (8 atoms, 192 k-points, 1,536-point k-mesh for the density of states): 66 s on 16 vCPUs (Intel Xeon).", "Together these used 35 vCPU-minutes."]}}